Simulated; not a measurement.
{"formula": "Sr2CuH6", "space_group": "I4/mmm", "property": "electric field gradients and quadrupole couplings", "method": {"name": "r²SCAN", "program": "dft", "known_error": "In our tests on 74 crystals, 83 quadrupole couplings of various elements lay typically 10% from the measured ones, and within 25% four times in five, though small ones can be far off."}, "notes": ["The gradients are for atoms at rest. Vzz is the tensor's principal value of largest size. A coupling is the size of eQVzz/h, for the isotope's tabulated quadrupole moment Q (Stone, IAEA, INDC(NDS)-0833, 2021). A site's number counts its element's sites in the structure's order.", "Our tests had no ²H."], "caution": "Some of these results are doubtful; see the notes after them.", "structure": {"cell": {"a": 3.821, "c": 13.776}, "sites": [["Sr", "4e", 0, 0, 0.3558], ["Cu", "2a", 0, 0, 0], ["H", "4c", 0, 0.5, 0], ["H", "4d", 0, 0.5, 0.25], ["H", "4e", 0, 0, 0.1137]], "relaxed_in": "r²SCAN", "starting_structure": "a calculated one from the Materials Project"}, "values": {"sites": {"Sr": {"Vzz_1e21_V_per_m2": -0.13, "asymmetry": 0.0, "isotope": "87Sr", "quadrupole_coupling_size_MHz": 0.927, "highest_NQR_line_MHz": 0.154}, "Cu": {"Vzz_1e21_V_per_m2": -4.04, "asymmetry": 0.0, "Vzz_axis": "along c (towards a neighbouring H)", "isotope": "63Cu", "quadrupole_coupling_size_MHz": 21.5, "highest_NQR_line_MHz": 10.8}, "H1": {"Vzz_1e21_V_per_m2": 0.13, "asymmetry": 0.12, "isotope": "2H", "quadrupole_coupling_size_MHz": 0.0091, "highest_NQR_line_MHz": 0.0071}, "H2": {"Vzz_1e21_V_per_m2": 0.06, "asymmetry": 0.0, "isotope": "2H", "quadrupole_coupling_size_MHz": 0.0038, "highest_NQR_line_MHz": 0.0029}, "H3": {"Vzz_1e21_V_per_m2": 0.71, "asymmetry": 0.0, "isotope": "2H", "quadrupole_coupling_size_MHz": 0.049, "highest_NQR_line_MHz": 0.037}}}, "ground_state": {"method": "r²SCAN", "program": "dft", "energy_above_hull_meV_per_atom": 40, "magnetic_order": "none"}, "notes_on_the_results": {"notes": ["By Löwdin's projections, Cu's d orbitals hold 9.59 electrons, and dxy + dx²−y² − (dxz + dyz)/2 − dz² is +0.15, with z along the axis of Vzz. These counts move charge from anions to cations, so they compare only between sites with like neighbours, and to about 0.03 electron. A positive imbalance makes Vzz more positive, but uneven p orbitals, which aren't counted, often outweigh it.", "At Sr, H1, H2 and H3, a coarser mesh of k-points may change the gradient by up to a quarter, or by 0.04 × 10²¹ V/m² where it is small.", "The remaining notes are on the crystal's structure and ground state.", "The crystal's relaxation began in space group Cmce with 18 atoms in the primitive cell, and ended within 0.03 Å of the higher symmetry of space group I4/mmm."]}, "run_times": {"this_property": ["r²SCAN single point with electric field gradients (9 atoms, 3,888 k-points): 7 s on 16 vCPUs (Intel Xeon).", "r²SCAN single point with electric field gradients (9 atoms, 1,944 k-points): 15 s on 4 vCPUs (Intel Xeon).", "r²SCAN single point (9 atoms, 972 k-points): 6 s on 4 vCPUs (AMD EPYC).", "Together these used 3.3 vCPU-minutes."]}}